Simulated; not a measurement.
{"formula": "Ir3Te2Se6", "space_group": "R-3", "property": "plasma frequency and Fermi velocity", "method": {"name": "r²SCAN", "program": "The DFT code and BoltzTraP2 26.3.1", "known_error": "In our tests on 28 metals, its plasma frequencies missed the measured ones by 13% in the median and were mostly too high, most of all in the magnets Fe and FeSn, at 1.7 and 2.6 times the measured."}, "notes": ["BoltzTraP2 interpolated the bands from 452 irreducible k-points. The sums over the Fermi surface are at 300 K, without spin–orbit coupling. The plasma frequency is Drude's, unscreened. All electrons are taken to have one mean free path λ, which isn't calculated. Correlations that make electrons heavier are left out."], "values": {"plasma_frequency_eV": 2.35, "rms_fermi_velocity_1e5_m_per_s": 3.54, "resistivity_times_mean_free_path_1e-16_ohm_m2": 33.0, "lowest_plasma_frequency_eV": 1.71, "highest_plasma_frequency_eV": 2.6, "resistivity_times_mean_free_path_along_best_axis_1e-16_ohm_m2": 27.3, "resistivity_times_mean_free_path_along_worst_axis_1e-16_ohm_m2": 56.6}, "structure": {"cell": {"a": 8.954, "c": 10.286}, "sites": [["Ir", "9d", 0.5, 0, 0.5], ["Te", "6c", 0, 0, 0.1347], ["Se", "18f", 0.0106, 0.2659, 0.3741]], "relaxed_in": "r²SCAN", "starting_structure": "a calculated one, made by putting other elements into a structure from the Materials Project or the Crystallography Open Database and relaxing it with the learned potential PET-OMat"}, "ground_state": {"method": "r²SCAN", "program": "dft", "energy_above_hull_meV_per_atom": 42, "magnetic_order": "none"}, "notes_on_the_results": {"notes": ["The plasma frequency is 2.60 eV in the ab plane and 1.71 along c, with a root mean square of 2.35. On their own k-mesh, these sums have 0.36 states per eV and atom at the Fermi level.", "The resistivity times λ is 27.3 × 10⁻¹⁶ Ω m² in the ab plane and 56.6 along c, with a harmonic mean of 33.0."]}, "run_times": {"this_property": ["r²SCAN single point with band energies, 5 runs (11 atoms, 196 k-points): from 10 s (bands at 59 k-points) to 31 s (bands at 452 k-points) on 16 vCPUs (AMD EPYC), summing to 1.7 min.", "BoltzTraP2, band interpolation and Boltzmann transport, 3 runs (11 atoms, 3 bands): from 2 s (59 irreducible k-points) to 2 s (452 irreducible k-points) on 4 vCPUs (AMD EPYC), summing to 6 s.", "Together these used 28 vCPU-minutes."]}}